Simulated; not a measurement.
{"formula": "Ta2O5", "space_group": "Cm", "property": "Bader charges", "method": {"name": "r²SCAN, with Bader's analysis of the density", "program": "our DFT code", "known_error": "In our tests on over 100 crystals, our DFT code's and VASP's mean charges of an element differed by 0.01 e in the median, and by about 0.3 e at most, in perchlorates, where our DFT code's match a calculation with all the electrons."}, "notes": ["Sites are numbered by element in the order of the structure's list, and are given only where an element's atoms differ by 0.05 e or more.", "A Bader charge is not an oxidation state: in a salt it's usually smaller, and in an alloy it also counts how the atoms share the space.", "Our own script averages the atoms' charges, and gives any maximum of the density on a bond between two like atoms of a non-metal or metalloid to those atoms.", "The values leave out spin–orbit coupling.", "The remaining notes are on the crystal's structure and ground state.", "In a wide-gap oxide of Ti, V, Nb, Ta, Mo or W, the gap in r²SCAN is typically 0 to 15% below the measured edge of absorption, by our tests."], "caution": "The crystal's structure or ground state is in some doubt; see the notes after the results.", "values": {"mean_charges_e": {"Ta": 3.04, "O": -1.22}, "charges_of_unlike_sites_e": {"Ta1": 3.06, "Ta2": 3.06, "Ta3": 2.97, "Ta4": 3.06, "Ta5": 3.06, "O1": -1.18, "O2": -1.24, "O3": -1.22, "O4": -1.15, "O5": -1.2, "O6": -1.23, "O7": -1.17, "O8": -1.23, "O9": -1.2, "O10": -1.24, "O11": -1.27}, "mean_basin_volumes_Å3": {"Ta": 9.2, "O": 13.5}}, "structure": {"cell": {"a": 12.646, "b": 6.989, "c": 7.149, "beta": 121.84}, "sites": [["Ta", "2a", 0, 0, 0], ["Ta", "2a", 0.0483, 0, 0.5536], ["Ta", "2a", 0.4796, 0, 0.4523], ["Ta", "2a", 0.5438, 0, 0.0457], ["Ta", "4b", 0.2739, 0.2641, 0.0405], ["O", "2a", 0.0739, 0, 0.3191], ["O", "2a", 0.3158, 0, 0.161], ["O", "2a", 0.5091, 0, 0.7393], ["O", "2a", 0.5946, 0, 0.3662], ["O", "2a", 0.7285, 0, 0.1449], ["O", "2a", 0.8262, 0, 0.9457], ["O", "2a", 0.9562, 0, 0.7042], ["O", "4b", 0.1249, 0.208, 0.0603], ["O", "4b", 0.165, 0.1949, 0.737], ["O", "4b", 0.4238, 0.2005, 0.9943], ["O", "4b", 0.4255, 0.269, 0.3751]], "relaxed_in": "r²SCAN", "starting_structure": "a calculated one from the Materials Project"}, "ground_state": {"method": "r²SCAN", "program": "our DFT code", "energy_above_hull_meV_per_atom": 56, "magnetic_order": "none"}, "notes_on_the_results": {"notes": ["The basins leave out 4% of the cell, where the density is under 0.001 electrons per bohr³.", "The remaining notes are on the crystal's structure and ground state.", "The crystal lies 56 meV per atom above another structure of this formula, one built by analogy with a form of Nb₂O₅, in space group C2/c.", "Another structure of this formula, one from the Materials Project in space group C2/m, lies 42 meV per atom below the crystal."]}, "run_times": {"this_property": ["Our DFT code, r²SCAN single point with Bader charges (21 atoms, 144 k-points): 14 s on 16 vCPUs (AMD EPYC)."]}}